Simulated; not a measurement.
{"property": "XPS core-level shifts at a defect", "host": "silicon", "formula": "Si", "space_group": "Fd-3m", "defect": "Se on a site of Si next to an interstitial Cl", "symbol": "Se_Si–Cl_i(+1)", "charge": 1, "series": ["Core-level shifts of Cl in silicon", "Core-level shifts of Se in silicon", "Core-level shifts of the host's atoms around a guest on a site of Si next to an interstitial Cl in silicon"], "method": "Every value is calculated by DFT, and not measured, in the plane-wave PAW program VASP 6.6.1. The cell has 216 sites, on a lattice from r²SCAN in our DFT code, with one mean-value k-point, a cutoff of 320 eV and the PAW files Cl_GW, Se_GW and Si_GW. The start is the lowest state of this charge in an earlier search of many sites, shapes and spins, in r²SCAN and HSE06. Its relaxation is in the meta-GGA r²SCAN, as a closed shell. That state's bonds, charges and core levels are used to choose at most three atoms, within 5.5 Å of the defect. On that structure, r²SCAN, the screened hybrid HSE06 and the GGA PBEsol give each one's binding energy as the difference of two total energies (ΔSCF), without and with a whole core hole. Its electron leaves the cell, the valence electrons relax, and the atoms and the other core electrons are held. The hole has no spin, and there is no spin–orbit coupling. Such an energy holds a constant of the PAW file, so only its shift is given, from a reference in the same supercell. Our own code aligns each cell with the perfect one by its far atoms' core levels, and takes out the potential of a charged defect's images, as Kumagai and Oba's point charges (Phys. Rev. B 89, 195205) in the crystal's calculated static permittivity. The warm-ups start from neutral atoms' density, which in a charged cell draws a harmless warning from VASP's mixer (BRMIX).", "definitions": "A positive shift is to a higher binding energy. It's that between two peaks of one sample, with one Fermi level, in the limit of few defects. A defect that moves the Fermi level also moves all the peaks together, which isn't counted. A charged defect's own potential is counted, with no screening by free carriers or by a nearby defect of the other sign. The initial-state part is from the Kohn–Sham core level in the ground state, and the screening part is the rest, which is negative where the electrons screen the hole better than at the reference. The final state is the one that an SCF with a closed shell reached, and there are no satellites, widths or intensities. Few atoms lie beside a dilute defect, so a shift doesn't show that its peak could be seen. A small v is a vacancy.", "lab_check": "This method missed its lab check, whose mark was a mean miss of 25%. On 36 shifts of a host's atom with one or two known bonds changed, r²SCAN's mean miss was 0.63 eV, or 56% of the measured shifts' mean size (59% in HSE06 and 52% in PBEsol). Of the 34 that were measured at 0.3 eV or more, it gave 33 the right sign and 1 almost no shift, but it gave the smaller shift of Si–H in silicon the wrong sign. All are lines of O, C, Si, Ge or As, so no metal's line was checked, and none was measured at a lone defect in a bulk crystal. They are of the same bond at a surface, at an interface or in a film, where its strain, screening and charge differ. Our shift was too large in 13 of the 14 where our defect was charged (mostly O–H), and too small in 15 of the 22 where it was neutral. On 6 shifts between two forms of a guest, mostly in heavily doped or implanted samples, r²SCAN's mean miss was 2.55 eV (89%), with every sign right. Most of that miss is from two shifts in SiO₂ between forms of opposite charge, which it made about 2.5 times too large.", "known_error": "In our tests in r²SCAN, a cell about twice as large moved 35 shifts at 16 charged defects by a mean 0.02 eV (1.5% of their mean size) and at most 0.08, and 12 shifts at 6 neutral ones by a mean 0.04 eV (6%) and at most 0.15, at a deep defect in silicon. A cutoff of 600 eV with harder PAW files for the light elements moved 20 shifts by a mean 0.01 eV (0.7%). Like atoms' core levels in the perfect cells differ by up to 0.04 eV, and mostly by under 0.01, so a shift of under 0.1 eV means little. Searching 61 defects again, with three times the random moves, found a lower state at 7 of their 183 stable charges (4%).", "notes": ["With one k-point, atoms that should be alike beside a deep defect in silicon can differ in their places and shifts, and the most shifted of them is the one given. ", "In our tests on a few gas molecules, the frozen core of this PAW file for Si made Si 2p shifts about 10% larger than all-electron ΔSCF's in PySCF with bonds to F or Cl, and about 20% with bonds to O."], "lines": [{"line": "Cl 2p", "atom": "Cl1", "which": "the defect's own Cl", "neighbours_in_r²SCAN": "1 Si at 2.06 Å", "against": "the line of Cl_i(+1) in the same crystal", "shift_eV": {"r²SCAN": -1.25, "HSE06": -1.28, "PBEsol": -1.17}, "agreement_between_methods": "The three methods agree on the sign. They span 0.11 eV, or 9% of their mean size.", "parts_in_r²SCAN_eV": {"initial_state": -1.39, "screening": 0.14}, "alignment_and_images_included_in_r²SCAN_eV": 0.0, "reference_sites_in_r²SCAN": [{"neighbours": "2 Si at 2.14 Å"}]}, {"line": "Se 3d", "atom": "Se2", "which": "the defect's own Se", "neighbours_in_r²SCAN": "6 Si at 2.40 to 2.98 Å and 1 Cl at 2.69 Å", "against": "the line of Se_Si(0) in the same crystal", "note": "With the hole in the reference the far atoms feel only part of the charge that they do of a hole in the perfect crystal (64% in r²SCAN, 72% in HSE06 and 62% in PBEsol). So some charge may have fallen towards that hole, or another final state may lie close by, and this shift is less sure.", "shift_eV": {"r²SCAN": 0.03, "HSE06": 0.07, "PBEsol": 0.06}, "agreement_between_methods": "The three methods agree that it's within 0.1 eV of zero. They span 0.04 eV.", "parts_in_r²SCAN_eV": {"initial_state": -0.06, "screening": 0.09}, "alignment_and_images_included_in_r²SCAN_eV": 0.24, "reference_sites_in_r²SCAN": [{"neighbours": "4 Si at 2.51 to 2.56 Å"}]}, {"line": "Si 2p", "atom": "Si6", "which": "the Si whose bonds the defect changes most, or one of several such, which is on or near a site of its own, 2.5 Å from the nearest part of the defect", "neighbours_in_r²SCAN": "3 Si at 2.34 to 2.37 Å and 1 Se at 2.45 Å", "against": "the line of Si in the perfect crystal", "shift_eV": {"r²SCAN": 0.81, "HSE06": 0.9, "PBEsol": 0.73}, "agreement_between_methods": "The three methods agree on the sign. They span 0.17 eV, or 21% of their mean size.", "parts_in_r²SCAN_eV": {"initial_state": 0.96, "screening": -0.15}, "alignment_and_images_included_in_r²SCAN_eV": 0.26, "reference_sites_in_r²SCAN": [{"neighbours": "4 Si at 2.36 Å"}]}], "structure_in_r²SCAN": {"shape": "One Cl lies between the sites, with 1 Si at 2.06 Å. One Se lies between the sites, with 6 Si at 2.40 to 2.98 Å and 1 Cl at 2.69 Å. A 4-fold site of Si is empty, 1.24 Å from the Cl and 1.50 Å from the Se. Those two atoms are 2.69 Å apart.", "largest_force_eV_per_Å": 0.03, "triplet_above_the_closed_shell_at_this_structure_and_k_point_eV": 0.98, "nearest_and_most_shifted_atoms": {"columns": "atom, x, y and z (Å from the defect's middle), and initial-state shift (eV; Cl 2p, Se 3d and Si 2p) from its own site in the perfect crystal, or for one of the defect's own atoms from its reference", "rows": ["Cl1 -0.870 0.428 0.870 -1.39", "Se2 0.880 -0.622 -0.880 -0.06", "Si3 -1.831 1.971 1.832 +0.59", "Si4 1.534 1.589 -1.533 +0.92", "Si5 -1.364 -1.354 -1.543 +0.96", "Si6 1.543 -1.353 1.364 +0.96", "Si7 2.858 0.174 -2.858 +0.27", "Si8 -2.962 0.278 2.963 +0.16", "Si9 0.034 -2.676 -2.869 +0.24", "Si10 2.869 -2.675 -0.033 +0.23", "Si11 1.389 -1.191 -4.138 +0.27", "Si12 4.138 -1.190 -1.388 +0.27", "Si13 -2.856 3.049 0.050 +0.18", "Si14 -0.049 3.049 2.857 +0.18", "Si15 1.387 -3.947 -1.386 +0.27", "Si16 -0.039 -2.495 2.705 +0.43", "Si17 -2.704 -2.495 0.039 +0.43", "Si18 2.695 0.216 2.697 +0.43", "Si19 -2.697 0.215 -2.694 +0.43"]}, "references": {"Cl_i(+1)": "One Cl lies between the sites, with 2 Si at 2.14 Å. Of the host's other atoms, these have drawn apart: Si–Si from 2.36 to 3.95 Å.", "Se_Si(0)": "One Se lies on a 4-fold site of Si, with 4 Si at 2.51 to 2.56 Å."}, "primitive_cell_Å": ["0.0000 2.7221 -2.7221", "-2.7221 -2.7221 0.0000", "0.0000 2.7221 2.7221"], "supercell_matrix": [[-3, -6, -3], [-3, 0, 3], [-3, 0, -3]], "nearest_image_Å": 16.3}, "run_times": ["r²SCAN relaxation in VASP, with core levels and a triplet's single point, 3 runs (216 to 217 atoms): 715 to 1,190 s each on 16 vCPUs (AMD EPYC, Intel Xeon).", "r²SCAN relaxation of the perfect cell in VASP, with core levels and Bader charges (216 atoms): 466 s on 16 vCPUs (AMD EPYC).", "r²SCAN single point in VASP, and its Bader charges in critic2 (216 atoms): 447 s on 16 vCPUs (Intel Xeon).", "r²SCAN single points without a core hole and with each, in VASP, from a semilocal warm-up, 4 runs (216 to 217 atoms): 488 to 887 s each on 16 vCPUs (AMD EPYC, Intel Xeon).", "HSE06 single point without a core hole, in VASP, from a semilocal warm-up, 4 runs (216 to 217 atoms): 1,047 to 1,251 s each on 16 vCPUs (AMD EPYC).", "HSE06 single point with a core hole, in VASP, from a semilocal warm-up, 6 runs (216 to 217 atoms): 833 to 1,404 s each on 16 vCPUs (AMD EPYC, Intel Xeon).", "PBEsol single points without a core hole and with each, in VASP, from a semilocal warm-up, 4 runs (216 to 217 atoms): 297 to 647 s each on 16 vCPUs (AMD EPYC).", "PBEsol single point without a core hole, in VASP, from a semilocal warm-up (216 atoms): 156 s on 16 vCPUs (AMD EPYC)."]}